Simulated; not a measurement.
{"formula": "AgCdInS3", "space_group": "Cm", "property": "core-level shift in X-ray photoemission", "of": {"line": "Ag 3d", "reference": "silver, in space group 225"}, "method": {"name": "r²SCAN without spin–orbit coupling, with a core electron taken out of one atom in a supercell of 36 atoms, and the valence electrons relaxed (ΔSCF). Our own script subtracts the reference crystal's result", "program": "VASP 6.6.1, with our DFT code and pydefect 0.10.1 for a charged supercell's images", "known_error": "In our tests on 31 lines of mostly covalent crystals with a gap and no oxygen or halogen, it missed the measured shifts by 0.3 eV on average, usually too high, and by about 0.9 in diamond, AlN and ZnS, while in ionic oxides most shifts were about 1 eV too high."}, "notes": ["The hole leaves the supercell charged. The screening part includes a correction of +0.33 eV for its periodic images, with the electrons' permittivity of 6.3 to 6.4 that our DFT code gives in r²SCAN.", "Counted from the valence band's top, as the known error's measurements of such crystals are too, a shift tells as much of that top as of the atom's charge. Counted from the Fermi level, as most spectra are, the line would lie higher by up to that top's real distance from the conduction band. The top is r²SCAN's, whose error differs between kinds of state, so a small shift between two crystals with unlike tops may be the functional's.", "A positive shift is a higher binding energy than the reference's. The initial-state part is from the level's depth in the ground state, and the screening part is positive where the hole is screened less well than in the reference. Satellites, vibrations and surfaces are left out.", "The level's depth is from the crystal's own cell, and the screening part from two runs of the supercell with the same settings, with the hole and without. There the hole's atom is a species of its own, and the others may have softer PAW files.", "The reference was calculated at its measured structure.", "The remaining notes are on the crystal's structure and ground state.", "r²SCAN+rVV10 puts Cu's and Ag's filled d levels too high, so such a compound's gap is typically 0.6 to 1.1 eV too narrow, and can close."], "values": {"binding_energy_from_the_valence_band_top_eV": 367.36, "binding_energy_shift_eV": -0.94, "initial_state_part_eV": -1.88, "screening_part_eV": 0.93, "counted_from": "the valence band's top", "reference_counted_from": "the Fermi level"}, "structure": {"cell": {"a": 13.647, "b": 4.076, "c": 5.87, "beta": 115.59}, "sites": [["Ag", "2a", 0, 0, 0], ["Cd", "2a", 0.3358, 0, 0.3373], ["In", "2a", 0.6627, 0, 0.6511], ["S", "2a", 0.167, 0, 0.9073], ["S", "2a", 0.5004, 0, 0.2547], ["S", "2a", 0.829, 0, 0.5848]], "relaxed_in": "r²SCAN+rVV10", "starting_structure": "a calculated one, made by putting other elements into a structure from the Materials Project or the Crystallography Open Database and relaxing it with the learned potential PET-OMat"}, "ground_state": {"method": "r²SCAN+rVV10", "program": "our DFT code", "energy_above_hull_meV_per_atom": 20, "magnetic_order": "none"}, "run_times": {"this_property": ["Our DFT code, r²SCAN DFPT permittivity and Born charges with their ground state (6 atoms, 243 k-points, further k-points of its own for the field's response): 45 s on 16 vCPUs (AMD EPYC).", "pydefect, image-charge correction: 2 s on 4 vCPUs (AMD EPYC).", "Its runs, timed or not, include those on its reference."]}}